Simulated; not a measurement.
{"step": "MoO2Cl2* → MoOCl2* + O*", "covered_by": "Al*, 6 in the cell, or 5.4 a nm²", "face": "Mo(321)", "about": "Part of a network of reactions for the thermal atomic layer deposition of Mo on itself. The slab was cut from the crystal at rev-vdW-DF2's lattice (a = 3.149 Å), and is 8.2 Å thick, with its lowest 45% of atoms held. It has narrow (110) terraces, between close-packed steps. In rev-vdW-DF2's tests of this slab with Cl, CO and an adatom, a finer k-mesh than the energies' moved an energy of adsorption by up to 0.02 eV (0.9%), a wider cell (where the site was the same) by 0.010 eV (0.5%), and more held layers by 0.007 eV (0.4%), where the percentages are of those energies' mean size.", "method": "Plane-wave PAW DFT in our DFT code. rev-vdW-DF2 made the structures and vibrations, from starts that learned potentials proposed, and r²SCAN+rVV10, optB88-vdW and RPBE are single points on those structures. optB88-vdW is close kin to rev-vdW-DF2, so their agreement shows little. RPBE has no dispersion, so it binds large fragments too weakly, to the slab and to each other. A star marks what is adsorbed. Energies are electronic, with no zero-point energy unless they say so. PET-MAD ran with D3 dispersion. The slab is Mo66, with its lowest 30 atoms held, in a cell of 1.11 nm² by 25 Å, with a dipole correction. Its k-mesh is 2×2 shifted for structures and 3×3 for energies, which are extrapolated from a Gaussian smearing of 0.2 eV. Each energy had a search for lower electronic states. rev-vdW-DF2's also tested for a magnet, and the other methods have spin only where it found one. In a bond or a structure the slab's atoms are marked (s) and the layer's (l), and z is from the slab's highest atom under the layer alone. Atoms count as bonded within 1.22 times the sum of their covalent radii plus 0.1 Å, and hollows of different stacking aren't told apart. Wavenumbers are with the slab held still, so by the reduced mass the stretch of a bond to one of its atoms is too low, by up to about half where that atom is much the lighter. The layer is held still too, so the stretch of a heavy atom's bond to one of its light atoms can be several times too low. The layer serves as the surface. Its atoms stay near their places in the lowest arrangement found in which all touch the slab, and none of the slab's moves by over about 1.8 Å. Each energy is taken against that layer alone. Whatever the equation names is added to the whole layer. Whether such a layer would form, or last at a process's temperature, isn't tested here. Each reactant and product is at its lowest found, in a cell of its own with the whole layer.", "the_layer_alone_in_rev-vdW-DF2": {"copies_by_their_bonds": {"Al to 6 Mo": 6}, "contacts_of_bonding_length_between_copies": {"Al–Al": 6}}, "search": "The learned potential PET-MAD began 18 scans and 40 guesses with the bonds half made, and refined the lowest. DFT tried 2 of its lowest paths, and a lower one may exist. Moves between sites are taken to be faster than the step.", "known_errors": ["Against 15 barriers of small molecules on Ru, Rh, Ir and NiAl, derived from measurements (three are those of functionals that match molecular beams, one of them RPBE), the mean absolute error was 0.41 eV (46% of the mean size) in rev-vdW-DF2, 0.50 (55%) in r²SCAN+rVV10, 0.35 (39%) in optB88-vdW and 0.16 (18%) in RPBE. On average rev-vdW-DF2 put the 7 from the gas 0.56 eV (77%) too low, the 5 splittings on the surface 0.29 eV (31%) too low and the 3 recombinations 0.28 eV (22%) too high. In rev-vdW-DF2, 29 differences between them of over 0.2 eV (0.87 on average) were 58% off, and 86% had the right sign. So rev-vdW-DF2 missed our pass mark (0.2 eV and 25%, with differences under 50% off and 85% right in sign). RPBE met it. Trends between faces are barely tested. No measured case had a halogen, a precursor or a large ligand, or was on Mo or a silicide.", "In all 26 whole reactions that were checked against tabulated enthalpies (of metal halides, carbonyls and RuO₄), all four methods put the way from the gaseous precursor to the film too far uphill, by a mean 1.6 to 1.9 eV a molecule (47% to 57% of the mean size). Their spread doesn't show this error, and how it's shared among the steps is unknown.", "That check is of clean faces. Among spectators only two values were checked, water's binding among O on Ru and CO's barrier to burning among O on Rh (with 0.44 of a layer, against the measured 0.5), and the mean absolute error was 0.18 eV (20% of the mean size) in rev-vdW-DF2, 0.33 (37%) in r²SCAN+rVV10, 0.18 (21%) in optB88-vdW and 0.27 (30%) in RPBE. These are too few for a pass.", "A lower arrangement may exist. A fragment that is no step's reactant has seldom had such a start.", "Of 161 random states and tops on covered faces, a search twice as long from another seed found one lower by over 0.1 eV for 29 (18%), by 1.12 eV at most, and only a higher one for 25. It found one for 1 of the 2 that had none.", "In 14 random cases with no spin in the narrower cells, VASP's r²SCAN+rVV10 gave the saddles' heights over their two ends within 0.008 eV of this program's on average (1.0% of their mean size), and 0.04 eV at worst."], "outcome": "The top is a saddle that was converged on DFT's forces, with a negative curvature along its mode. DFT relaxations from its two sides gave the structures before and after it. Those could stop at 0.05 eV/Å, so either may be a shelf and no true minimum.", "top_above_the_reactants_eV": {"covered": {"rev-vdW-DF2": 0.43, "r²SCAN+rVV10": 0.49, "optB88-vdW": 0.4, "RPBE": 0.35, "range": "0.14 eV, 34% of their mean size (0.09 eV without RPBE)"}, "clean": {"rev-vdW-DF2": 0.28, "r²SCAN+rVV10": 0.25, "optB88-vdW": 0.29, "RPBE": 0.3}}, "top_above_the_free_molecule_eV": {"covered": {"rev-vdW-DF2": -4.84, "r²SCAN+rVV10": -5.15, "optB88-vdW": -4.96, "RPBE": -2.78, "range": "2.37 eV, 53% of their mean size (0.31 eV without RPBE)", "signs": "agree"}, "clean": {"rev-vdW-DF2": -5.89, "r²SCAN+rVV10": -6.57, "optB88-vdW": -5.8, "RPBE": -3.85}}, "rise_of_the_top_from_the_clean_face_eV": {"rev-vdW-DF2": 1.05, "r²SCAN+rVV10": 1.42, "optB88-vdW": 0.85, "RPBE": 1.07, "range": "0.57 eV, 52% of their mean size (0.57 eV without RPBE)", "signs": "agree"}, "rates": {"about": "By transition-state theory, at kT/h over the highest in free energy of the top and the two sides, with no tunnelling, diffusion or count of equivalent paths. Where two fragments meet, a constant is per site, and is to be multiplied by both coverages. The adsorbate's atoms vibrate harmonically on a rigid slab, with imaginary modes and those under 50 cm⁻¹ raised to that, which understates the entropy of what is loosely bound. They leave out the layer's own vibrations and the entropy of its arrangements. The products apart have no energy here, so no rise to them is counted.", "°C": [200, 300, 400], "forward": {"rev-vdW-DF2_zero_point_change_to_the_top_eV": -0.02, "rev-vdW-DF2_prefactor_over_the_top_at_300_°C_per_s": "8.4e+12", "log10_rate_constant_per_s": {"rev-vdW-DF2": [8.5, 9.3, 9.9], "r²SCAN+rVV10": [7.9, 8.8, 9.4], "optB88-vdW": [8.8, 9.6, 10.1], "RPBE": [9.4, 10.0, 10.5], "range": [1.5, 1.2, 1.1], "range_without_RPBE": [0.9, 0.8, 0.7]}}, "from_the_gas": {"about": "Of an ideal gas that is trapped at every collision, and then either leaves or takes this step, on 15 sites a nm².", "collisions_per_site_and_s_at_10_Pa": [5700.0, 5200.0, 4800.0], "log10_chance_per_collision": {"rev-vdW-DF2": [0.0, 0.0, 0.0], "r²SCAN+rVV10": [0.0, 0.0, 0.0], "optB88-vdW": [0.0, 0.0, 0.0], "RPBE": [0.0, 0.0, 0.0], "range": [0.0, 0.0, 0.0], "range_without_RPBE": [0.0, 0.0, 0.0]}}}, "in_rev-vdW-DF2": {"apart": {"MoO2Cl2*": "Mo to 2 Al and 4 Mo; Cl to 2 Mo; Cl to 1 Mo; O to 2 Al and 1 Mo; O to 2 Al"}, "along_the_path": {"before": {"eV_against_the_top_on_the_structures_mesh": -0.44, "parting_Mo1–O5_Å": 2.08, "bonded": "Mo to 2 Al and 4 Mo; Cl to 2 Mo; Cl to 1 Mo; O to 2 Al and 1 Mo; O to 2 Al"}, "top": {"eV_against_the_top_on_the_structures_mesh": 0.0, "parting_Mo1–O5_Å": 2.98, "bonded": "Mo to 2 Al and 4 Mo; Cl to 2 Mo; Cl to 1 Mo; O to 2 Al and 1 Mo; O to 2 Al"}, "after": {"eV_against_the_top_on_the_structures_mesh": -0.29, "parting_Mo1–O5_Å": 3.63, "bonded": "Mo to 2 Al and 4 Mo; Cl to 2 Mo; Cl to 1 Mo; O to 2 Al; O to 2 Al and 1 Mo"}}, "at_the_top": {"bonds_to_the_slab_Å": {"Mo1–Mo(s)": [2.45, 2.52, 2.92, 3.05], "Mo1–Al(l)": [2.89, 3.19], "Cl2–Mo(s)": [2.54, 2.58], "Cl3–Mo(s)": [2.56], "O4–Al(l)": [1.84, 1.95], "O4–Mo(s)": [2.39], "O5–Al(l)": [1.76, 1.76]}, "own_bonds_Å": {"Mo1–Cl2": 2.88, "Mo1–Cl3": 2.39, "Mo1–O4": 2.1}, "bader_charge_e": -3.7, "bader_charges_e": {"Mo1": 0.68, "Cl2": -0.61, "Cl3": -0.59, "O4": -1.55, "O5": -1.64}, "work_function_eV": {"the_layer_alone": 4.58, "with_it": 4.81}, "wavenumbers_cm-1": "106i 88 92 116 119 135 164 193 218 276 300 414 468 520 595", "structure_Å": "Mo1 0.00 0.00 1.47; Cl2 2.76 -0.37 2.22; Cl3 -0.60 2.05 2.56; O4 0.21 -2.09 1.48; O5 -2.58 -1.33 2.16; Mo(s) -1.04 0.30 -0.73; Mo(s) 0.92 -1.66 -0.76; Mo(s) -0.03 2.75 0.16; Mo(s) 1.93 0.88 0.11; Al(l) -3.15 -0.15 0.99; Al(l) -1.58 -2.40 1.18; Mo(s) 3.93 -1.03 0.06; Al(l) 0.75 -3.89 0.95"}}, "doubts": ["Some of these results are doubtful; see the notes after them."], "notes_on_the_results": {"doubts": ["On PET-MAD 38 of 112 starts of MoO2Cl2* broke up, so it may split as it lands. Its state is only the lowest that stayed whole.", "In rev-vdW-DF2 2 of 5 starts of MoO2Cl2* on the clean face didn't stay as they were. The lowest of those became MoO2Cl* + Cl*, 0.04 eV above the given state, which may be short-lived.", "On PET-MAD 71 of 112 starts of MoO2Cl2* on the clean face broke up, so it may split as it lands. Its state is only the lowest that stayed whole."]}, "run_times": ["a search for a fragment's layers with the learned potential PET-MAD (90 atoms): 1,869 s on 16 vCPUs (AMD EPYC).", "anneals by molecular dynamics, and relaxations with a learned potential, and not DFT (72 atoms): 137 s on one shared H100.", "relaxations with a learned potential, and not DFT (72 atoms): 1 s on one shared H100.", "rev-vdW-DF2 relaxation of a slab in our DFT code, 3 runs (72 atoms): 51 to 82 s each on 16 vCPUs (AMD EPYC).", "rev-vdW-DF2 single point on a slab in our DFT code, with a search for lower electronic states, 3 runs (72 to 77 atoms): 49 to 532 s each on 16 vCPUs (AMD EPYC, Intel Xeon).", "a search for a fragment's poses with the learned potential PET-MAD (77 atoms): 955 s on 16 vCPUs (Intel Xeon).", "a search for a step's saddles with the learned potential PET-MAD (77 atoms): 252 s on 16 vCPUs (Intel Xeon).", "rev-vdW-DF2 search for a saddle and its ends in our DFT code, with the learned potential PET-MAD choosing the steps (77 atoms): 2,538 s on 16 vCPUs (Intel Xeon).", "r²SCAN+rVV10 single point on a slab in our DFT code, with a search for lower electronic states, 2 runs (72 to 77 atoms): 114 to 154 s each on 16 vCPUs (AMD EPYC).", "optB88-vdW single point on a slab in our DFT code, with a search for lower electronic states, 2 runs (72 to 77 atoms): 66 to 69 s each on 16 vCPUs (AMD EPYC).", "RPBE single point on a slab in our DFT code, with a search for lower electronic states, 2 runs (72 to 77 atoms): 54 to 71 s each on 16 vCPUs (AMD EPYC).", "rev-vdW-DF2 force constants of an adsorbate by finite differences in our DFT code (77 atoms): 1,390 s on 16 vCPUs (Intel Xeon)."]}